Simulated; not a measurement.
{"formula": "AlS", "space_group": "R-3m", "property": "one free layer's structure and bands, and the energy to peel it off the crystal", "method": {"name": "r²SCAN+rVV10, with HSE06 for the gap that is marked so", "program": "dft", "known_error": "In our tests its exfoliation energies lay within the wide scatter of measurements for three crystals and 35% under the one measurement for a fourth, the gaps of 11 monolayers were on average a fifth narrower than tunnelling spectra give on a substrate (which itself narrows them), and the ionisation energies of three dichalcogenides were within 0.15 eV of the usual values on a substrate, so that with the narrow gaps their affinities came out 0.4 to 0.6 eV too large, while wide-gap BN's ionisation energy was 1.5 eV too small. Those tests were all without HSE06."}, "notes": ["The layer's values leave out spin–orbit coupling.", "The shortest contact between the crystal's layers is S–S.", "The layer was relaxed with about 14 Å of vacuum between its images, keeping its symmetry, and wasn't tested for distortions or unstable vibrations. Its cell is converged to about 0.3% by its stress, with any steps made between relaxations in fixed cells.", "The space group and the ground state are the bulk crystal's, as are the sizes of the errors in the later notes, though their warnings about the method hold for the layer too.", "The remaining notes are on the crystal's structure and ground state.", "The gap in r²SCAN+rVV10 is typically 20 to 30% too narrow, by our tests."], "caution": "Some of these results are doubtful; see the notes after them.", "structure": {"free_layer": {"layer_group_in_its_standard_setting": "p-3m1", "cell": {"a": 3.574, "b": 3.574, "gamma": 120.0}, "columns": ["element", "x", "y", "height_Å"], "atoms": [["Al", 0.0, 0.0, -1.292], ["Al", 0.0, 0.0, 1.292], ["S", 0.3333, 0.6667, -2.338], ["S", 0.6667, 0.3333, 2.338]], "relaxed_in": "r²SCAN+rVV10"}, "bulk_crystal": {"cell": {"a": 3.574, "c": 23.762}, "sites": [["Al", "6c", 0, 0, 0.0544], ["S", "6c", 0, 0, 0.235]], "relaxed_in": "r²SCAN+rVV10", "starting_structure": "a calculated one from the Alexandria database"}}, "values": {"exfoliation_energy_meV_per_Å2": 14.7, "exfoliation_energy_meV_per_atom": 41, "layer_band_gap_eV": 2.42, "layer_gap_is_direct": false, "layer_least_direct_gap_eV": 3.03, "layer_valence_top_at": "a point 0.4 of the way from Γ to K", "layer_conduction_bottom_at": "M", "layer_band_gap_hse06_eV": 2.88, "layer_ionisation_energy_eV": 6.36, "layer_electron_affinity_eV": 3.94, "layer_magnetic_order": "none", "layer_thickness_between_outermost_nuclei_Å": 4.68, "layer_strain_when_freed_percent": 0.0, "layer_spacing_in_the_crystal_Å": 7.92, "shortest_contact_between_layers_Å": 3.85}, "ground_state": {"method": "r²SCAN+rVV10", "program": "dft", "energy_above_hull_meV_per_atom": 48, "magnetic_order": "none"}, "notes_on_the_results": {"notes": ["Where the edges lie is less sure than the gap, since other valleys may come close.", "In HSE06, by the DFT code, at the same positions and without spin–orbit coupling, the layer's gap is 2.88 eV, indirect by 0.62 eV. The crystal's gap in HSE06 is 2.12 eV.", "The remaining notes are on the crystal's structure and ground state.", "Another structure of this formula, one built by analogy with a form of GaS, in space group P6_3/mmc, lies 8 meV per atom below the crystal."]}, "run_times": {"this_property": ["r²SCAN+rVV10 single point, 6 runs (4 atoms): from 5 s to 7 s (both of those: 196 k-points) on 4 vCPUs (AMD EPYC), summing to 36 s.", "r²SCAN+rVV10 relaxation in a fixed cell, 2 runs (4 atoms, 49 k-points, cell with vacuum): 6 s (3 steps) and 8 s (5 steps) on 4 vCPUs (AMD EPYC).", "r²SCAN+rVV10 single point with band energies, 3 runs (4 atoms, 49 k-points, cell with vacuum): from 6 s (bands at 15 k-points) to 9 s (bands at 40 k-points) on 4 vCPUs (AMD EPYC), summing to 23 s.", "HSE06 single point with band energies, 2 runs (4 atoms): 8 s (100 k-points, bands at 2 k-points) and 11 s (98 k-points, bands at 3 k-points, cell with vacuum) on 16 vCPUs (AMD EPYC).", "Together these used 9.9 vCPU-minutes."]}}